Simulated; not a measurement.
{"formula": "NaYSiO4", "space_group": "Pnma", "property": "Pockels effect", "method": {"name": "the symmetry of the structure as r²SCAN relaxed it, within 0.03 Å", "program": "dft", "known_error": "It is exact for that structure, but the relaxation can lose a weak distortion, and can't find one that the starting structure's symmetry forbids."}, "notes": ["The remaining notes are on the crystal's structure and ground state.", "The gap in r²SCAN is typically 20 to 30% too narrow, by our tests."], "caution": "The crystal's structure or ground state is in some doubt; see the notes after the results.", "values": {"largest_r_pm_per_V": 0.0, "largest_n3r_pm_per_V": 0.0, "largest_n3r_over_the_permittivity_along_the_field_pm_per_V": 0.0}, "structure": {"cell": {"a": 11.157, "b": 6.413, "c": 5.125}, "sites": [["Na", "4a", 0, 0, 0], ["Y", "4c", 0.2197, 0.25, 0.499], ["Si", "4c", 0.401, 0.25, 0.9367], ["O", "4c", 0.038, 0.25, 0.6698], ["O", "4c", 0.388, 0.25, 0.2498], ["O", "8d", 0.1704, 0.552, 0.2971]], "relaxed_in": "r²SCAN", "starting_structure": "a measured one from the Crystallography Open Database"}, "ground_state": {"method": "r²SCAN", "program": "dft", "energy_above_hull_meV_per_atom": 0, "magnetic_order": "none"}, "notes_on_the_results": {"notes": ["It is zero, since the crystal has an inversion centre.", "The remaining notes are on the crystal's structure and ground state.", "The crystal's relaxation began in space group Pna2_1 with 28 atoms in the primitive cell, and ended within 0.03 Å of the higher symmetry of space group Pnma.", "Learned potentials relaxed some other structures of this formula and put them higher, and DFT didn't calculate them, so one may still be lower."]}}